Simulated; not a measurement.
{"formula": "Mo5Cr3", "space_group": "Cmmm", "property": "magnetocrystalline anisotropy and orbital moments", "method": {"name": "r²SCAN with spin–orbit coupling, in the projected form, by second variation, summed by tetrahedra, without the spins' canting", "program": "dft", "known_error": "On 20 ferromagnetic metals in our tests, given their measured structures and orders, it had the measured easy direction for 16 and the anisotropy constant within a factor of two for 10, but another order can reverse its sign. r²SCAN has no unique form for spins that can tilt. On 60 random magnets with small cells, in the DFT code but with smearing, older PAW data and coarser k-meshes, the spin–orbit part in its multicollinear form, which we trust less, differed from the projected form's by a median of 21%, and had the other sign for 6."}, "notes": ["The anisotropy is for 0 K, and includes the dipolar energy. We haven't tested the orbital moments against measurements.", "The remaining notes are on the crystal's structure and ground state.", "r²SCAN puts the magnetic metals Cr, Fe and Co too low in energy beside many of their compounds, so one that has been made can seem unstable, most of all where that element is among its competing phases.", "r²SCAN can give a metal moments that are too large, or that the real one lacks, and can choose the wrong order."], "caution": "Some of these results are doubtful; see the notes after them.", "structure": {"cell": {"a": 6.113, "b": 8.643, "c": 4.314}, "sites": [["Mo", "2a", 0, 0, 0], ["Mo", "4e", 0.25, 0.25, 0], ["Mo", "4h", 0.2545, 0, 0.5], ["Cr", "2b", 0.5, 0, 0], ["Cr", "4j", 0, 0.253, 0.5]], "relaxed_in": "r²SCAN", "starting_structure": "a calculated one from the Alexandria database"}, "values": {"anisotropy_constant_MJ_per_m3": 0.069, "anisotropy_energy_meV_per_magnetic_atom": 0.007, "easy_axis": "c", "hard_axis": "a", "direction_is_clear_of_the_k_point_error": false, "spin_magnetisation_T": 0.09, "orbital_moments_μB": {"spins along c": {"Mo2": -0.006, "Mo3": -0.006}, "spins along b": {"Mo2": -0.006, "Mo3": -0.007}}}, "ground_state": {"method": "r²SCAN", "program": "dft", "energy_above_hull_meV_per_atom": 157, "magnetic_order": "ferrimagnetic"}, "notes_on_the_results": {"notes": ["In the calculated order, spins are opposed in all of the Cr2–Mo3 pairs at 2.61 Å and in all of the Cr1–Mo3 pairs at 2.63 Å. An element's sites are numbered as they come in the structure. The real crystal's pattern can be another.", "Spin–orbit coupling is added to the collinear state by second variation. In r²SCAN the spin moments within atomic spheres are Mo1 0.22, Mo2 −0.52, Mo3 −0.52, Cr1 1.00, Cr2 1.03 μB. The magnetic atoms are taken to be those of Mo2, Mo3, Cr1 and Cr2.", "The easiest direction comes out as c. Spins along b cost 0.0070 meV per magnetic atom more, and along a, the hardest, 0.0140. The barrier between the first two is K = 0.069 MJ/m³, to within about 0.050 from the k-points and how they are summed. K is too near its error, so which direction is easier isn't settled.", "In meV per magnetic atom, the energy along b less that along c is made of +0.0046 from spin–orbit coupling in second variation with smearing, +0.0024 from removing the smearing and +0.0000 from the dipolar fields between the atoms (without a sample's shape). Half the change in each element's spin–orbit energy is Mo +0.0033, Cr +0.0013. That splits what two elements cause together equally between them, and would add up to the first part if second order were exact. The shares leave out what removing the smearing adds, so they are at best a rough guide to which element causes the anisotropy.", "Orbital moments are means over a site's atoms, projected on orthogonalised (Löwdin) atomic orbitals, in second variation, and positive where parallel to the atom's spin.", "The anisotropy field 2|K|/M would be 2.04 T and the hardness 3.47, but no field, magnetic hardness or energy product is given as a value, since K's sign isn't settled.", "The dipolar part is summed over the spin density of the run without spin–orbit coupling. It leaves out each atom's field on itself, taking an atom to be all the points that lie nearest to it.", "In its projected form, r²SCAN sees the spin density only along the direction that is being tested, so a tilt of the spins away from that direction has no exchange field. Symmetry lets the spins cant when they lie along some of these directions. The projected form leaves out the energy of that canting, which can exceed the whole anisotropy, and reverse its sign.", "The finest k-mesh has 3,528 points. The directions' energies are summed on it by tetrahedra, which have no smearing but converge more slowly with the k-mesh. The density, the spin and orbital moments and the elements' shares have a Gaussian smearing of 0.1 eV. The PAW data and the cutoff, of 528 eV, are the defaults of the DFT code."]}, "run_times": {"this_property": ["r²SCAN single point (8 atoms, 441 k-points, spin-polarised): 28 s on 4 vCPUs (Intel Xeon).", "NumPy and SciPy, dipolar sum over the spin density: 4 s on 4 vCPUs (Intel Xeon).", "r²SCAN single point with force-theorem magnetic anisotropy, continued from the converged state (8 atoms, 441 k-points, 3,528-point k-mesh for the non-self-consistent bands, spin-polarised): 4.1 min on 4 vCPUs (Intel Xeon).", "Together these used 19 vCPU-minutes."]}}